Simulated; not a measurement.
{"formula": "C28H28CuN14", "space_group": "P-1", "property": "surface energy and band edges", "of": {"face": "(0 1 1)", "terminations": ["H, with H (out of CuH2) at 0.26 Å, H at 0.59 Å, H at 0.76 Å, C4H at 1.12 Å, 2 N at 1.39 Å, CH (out of CHN) at 1.67 Å, C2N at 1.97 Å, C at 2.23 Å, CH at 2.42 Å, 2 C (out of C2N) at 2.57 Å and C at 2.70 Å beneath it as cut", "N (out of C2N), with N at 0.45 Å, N (out of CHN) at 0.92 Å, H at 2.16 Å, CuH (out of CuH2) at 2.40 Å and H at 2.75 Å beneath it as cut"]}, "method": {"name": "r²SCAN+rVV10 on a slab", "program": "dft"}, "notes": ["The cut isn't flat, but goes round some atoms.", "The cut breaks 2.2 Cu–N (1.99 to 2.00 Å) bonds per nm², for the two new faces together.", "The slab's two sides differ, so its energy and stress are their means, and any pair of numbers is in the order of the terminations.", "The slab is bare and stoichiometric. A learned potential (PET-OMat) chose its cut and starting positions, from which r²SCAN+rVV10 relaxed it, with its middle held.", "The remaining notes are on the crystal's structure and ground state.", "r²SCAN makes azides too stable beside N₂. So an azide can seem stable though the real one would release energy by giving off N₂.", "Without a U, the gap in r²SCAN+rVV10 of a compound with moments on an open d shell can be several times too narrow.", "r²SCAN+rVV10 can choose the wrong magnetic order, or give one to a crystal that really has none."], "caution": "Some of these results are doubtful; see the notes after them.", "structure": {"cell": {"a": 8.204, "b": 9.253, "c": 9.377, "alpha": 74.41, "beta": 89.72, "gamma": 74.95}, "sites": [["Cu", "1a", 0, 0, 0], ["C", "2i", 0.1152, 0.0582, 0.2814], ["C", "2i", 0.1308, 0.357, 0.4383], ["C", "2i", 0.1783, 0.8132, 0.2922], ["C", "2i", 0.1988, 0.9789, 0.417], ["C", "2i", 0.2125, 0.3904, 0.3082], ["C", "2i", 0.224, 0.3007, 0.5744], ["C", "2i", 0.2728, 0.7633, 0.9104], ["C", "2i", 0.3315, 0.6952, 0.5431], ["C", "2i", 0.3517, 0.9722, 0.897], ["C", "2i", 0.3871, 0.3699, 0.3123], ["C", "2i", 0.3982, 0.281, 0.5795], ["C", "2i", 0.4686, 0.4031, 0.1675], ["C", "2i", 0.4811, 0.3164, 0.4497], ["C", "2i", 0.4825, 0.8718, 0.8531], ["N", "2i", 0.0468, 0.2634, 0.936], ["N", "2i", 0.1044, 0.9533, 0.205], ["N", "2i", 0.1245, 0.357, 0.9065], ["N", "2i", 0.2003, 0.4516, 0.8741], ["N", "2i", 0.2225, 0.9031, 0.9325], ["N", "2i", 0.2368, 0.8238, 0.4222], ["N", "2i", 0.4301, 0.7404, 0.8618], ["H", "2i", 0.0052, 0.6253, 0.568], ["H", "2i", 0.064, 0.1815, 0.2328], ["H", "2i", 0.1407, 0.4322, 0.2015], ["H", "2i", 0.1616, 0.2723, 0.6765], ["H", "2i", 0.1885, 0.7046, 0.2659], ["H", "2i", 0.2007, 0.6783, 0.927], ["H", "2i", 0.2339, 0.0174, 0.5083], ["H", "2i", 0.2755, 0.7081, 0.646], ["H", "2i", 0.3111, 0.5883, 0.5269], ["H", "2i", 0.3416, 0.0875, 0.9068], ["H", "2i", 0.3695, 0.4585, 0.0777], ["H", "2i", 0.3945, 0.1188, 0.1823], ["H", "2i", 0.447, 0.5222, 0.8363], ["H", "2i", 0.47, 0.2389, 0.6863]], "relaxed_in": "r²SCAN+rVV10", "starting_structure": "a measured one from the Crystallography Open Database", "slab": {"atoms": 213, "thickness_A": 21.9, "surface_cell": {"a": 8.2, "b": 11.27, "gamma": 77.9}}}, "values": {"mean_surface_energy_J_per_m2": null, "ionisation_energy_eV": null, "electron_affinity_eV": null}, "ground_state": {"method": "r²SCAN+rVV10", "program": "dft", "energy_above_hull_meV_per_atom": 245, "magnetic_order": "ferromagnetic", "kind_of_order_is_decided_in_this_method": false}, "notes_on_the_results": {"notes": ["More than 3.5 Å below the face, neighbouring atoms move 0.5 Å against each other as the slab relaxes, so it may no longer be a piece of this crystal. So its figures are unreliable, and none is given as a value.", "The remaining notes are on the crystal's structure and ground state.", "The crystal's relaxation began in space group P1 with 71 atoms in the primitive cell, and ended within 0.03 Å of the higher symmetry of space group P-1.", "The magnetic order is undecided, since the lowest states are too close to rank with confidence. The spins lie 8.2 Å or more apart and hardly couple, so they would be paramagnetic at all but the lowest temperatures."], "on_the_method": {"known_error": "None applies, since it gives no value."}}, "run_times": {"this_property": ["The learned potential PET-OMat, first guess at the structure, which DFT may not use (71 atoms): 78 s on 4 vCPUs (AMD EPYC).", "The learned potential PET-OMat, screening and relaxations of candidate slabs, 8 runs: from 8 s (at most 96 atoms) to 15 min (at most 200 atoms, 10 faces) on 16 vCPUs, summing to 45 min.", "r²SCAN+rVV10 single point, 14 runs (spin-polarised): from 37 s (71 atoms, 20 k-points) to 19 min (213 atoms, 35 k-points, cell with vacuum) on 16 vCPUs, summing to 66 min.", "r²SCAN+rVV10 relaxation in a fixed cell, 8 runs (spin-polarised, cell with vacuum): from 3.8 min (142 atoms, 4 k-points, 12 steps) to 17 min (213 atoms, 6 k-points, 21 steps) on 16 vCPUs (Intel Xeon), summing to 73 min.", "r²SCAN+rVV10 single point with band energies, 4 runs (spin-polarised): from 41 s (71 atoms, 12 k-points, bands at 1 k-point) to 12 min (213 atoms, 12 k-points, bands at 17 k-points, cell with vacuum) on 16 vCPUs (Intel Xeon), summing to 32 min.", "HSE06 single point with band energies (71 atoms, 12 k-points, bands at 3 k-points, spin-polarised): 2.5 min on 32 vCPUs (Intel Xeon).", "HSE06 single point (142 atoms, 4 k-points, spin-polarised, cell with vacuum): 13 min on 16 vCPUs (Intel Xeon).", "Together these used 63 vCPU-hours.", "These runs were for 3 cuts of its faces together."]}}